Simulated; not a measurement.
{"formula": "Mg3ZnO4", "space_group": "P4/mmm", "property": "point defect", "of": {"defect": "O vacancy", "site": ["O", "1d", 0.5, 0.5, 0.5]}, "method": {"name": "r²SCAN supercell at one k-point, searched from several starting structures in PBEsol, corrected for its size, and set against HSE06's band edges", "program": "VASP 6.6.1, with our DFT code for the band edges and the permittivity, and pydefect 0.10.1 for the correction", "known_error": "Seven anion vacancies' levels were 0.6 eV from measured ones on average; formation energies were 0.5 eV off for Schottky and Frenkel pairs, nearly all in halides, and a like calculation of neutral oxygen vacancies was 0.8 eV off."}, "notes": ["The remaining notes are on the crystal's structure and ground state.", "The gap in r²SCAN is typically 20 to 30% too narrow, by our tests."], "caution": "Some of these results are doubtful; see the notes after them.", "values": {"host_band_gap_eV": 4.52, "stable_charges": [2, 1, 0], "transition_levels": [{"charges": "+2/+1", "above_valence_band_eV": 2.15, "below_conduction_band_eV": 2.37}, {"charges": "+1/0", "above_valence_band_eV": 2.45, "below_conduction_band_eV": 2.08}], "formation_energy_with_fermi_level_at_valence_band_top_eV": {"+2": -2.6, "+1": -0.45, "0": 2.0, "-1": 6.78, "-2": 11.72}, "formation_energy_with_fermi_level_in_mid_gap_eV": 1.81, "growth_for_these_energies": {"favours_the_defect": "most", "chemical_potentials_from_elements_at_0_K_eV": {"O": -3.27}, "in_equilibrium_with": ["the phases into which the crystal would decompose, in its place", "elemental Zn", "solid ZnO from the Materials Project"]}, "opposite_growth": {"chemical_potentials_from_elements_at_0_K_eV": {"O": -1.1}, "in_equilibrium_with": ["the phases into which the crystal would decompose, in its place", "O₂ gas at 1000 K and 1 bar"], "adds_to_formation_energy_eV": 2.17}, "unpaired_electrons": {"+2": 0, "+1": 1, "0": 0}, "capture_of_a_carrier": {"charge_before": 2, "captures": "electron", "zero_phonon_line_eV": 2.37, "relaxation_energy_eV": 1.0, "mean_phonon_energy_meV": 57, "huang_rhys_factor": 17.5, "classical_barrier_to_nonradiative_capture_eV": 0.47, "emission_peak_if_radiative_eV": 1.37, "emission_width_at_300_K_eV": 0.63}}, "structure": {"cell": {"a": 2.987, "c": 8.439}, "sites": [["Mg", "1a", 0, 0, 0], ["Mg", "2h", 0.5, 0.5, 0.2505], ["Zn", "1b", 0, 0, 0.5], ["O", "1c", 0.5, 0.5, 0], ["O", "1d", 0.5, 0.5, 0.5], ["O", "2g", 0, 0, 0.2476]], "relaxed_in": "r²SCAN", "starting_structure": "a calculated one from the Alexandria database"}, "ground_state": {"method": "r²SCAN", "program": "our DFT code", "energy_above_hull_meV_per_atom": 24, "magnetic_order": "none"}, "notes_on_the_results": {"notes": ["Charges from +2 to −2 were calculated, in a supercell of 96 atoms whose images lie 10.3 Å apart. There, at one mean-value k-point, away from Γ, VASP relaxed 13 defect structures with PBEsol, and then, with r²SCAN, the best at each charge that the defect held. A relaxation stops, often at its first step in the second functional, once it is predicted to gain under 4 meV more in the first or 8 meV in the second, and that gain is counted. One that runs out of steps may have up to 50 meV left. The size correction (after Kumagai and Oba) uses a static permittivity of 11.9 to 12.4 by axis. Of three sites it is on the one that is lowest at a charge of +2, by 1.05 and 1.28 eV in PBEsol. Its other charges were started only there, and on another site its levels may differ.", "Aligned by the mean electrostatic potential, HSE06's valence-band top lies 1.00 eV below r²SCAN's, and its conduction-band bottom 0.18 eV above r²SCAN's, whose gap is 3.35 eV with the supercell's settings. Unless it is said below, a deep level stays put while those edges move, so its depth changes by that edge's shift.", "No negative state was found to be stable in the gap (though the crossing (0/−1) lies only 0.25 eV inside the conduction band).", "At a charge of +2, its 2 nearest Mg (at first 2.11 Å away) move about 0.2 Å outwards, and its 4 nearest Zn (at first 2.11 Å away) move about 0.1 Å outwards. At a charge of +1, with one unpaired electron, its 2 nearest Mg (at first 2.11 Å away) move about 0.1 Å outwards, and its 4 nearest Zn (at first 2.11 Å away) move by under 0.05 Å on average. At a charge of 0, its 2 nearest Mg (at first 2.11 Å away) move about 0.1 Å outwards, and its 4 nearest Zn (at first 2.11 Å away) move about 0.15 Å inwards.", "These energies put the crystal 24 meV per atom above its competing phases of other formulas, which is within the functional's error, so it is taken as level with them, which narrows the chemical potentials' range or fixes them.", "At a charge of +2 the defect can capture an electron from the conduction-band bottom, which frees 2.37 eV. The atoms then move, by 2.1 amu^½ Å in mass-weighted distance, and give 1.00 eV to phonons, so the emission peaks at 1.37 eV. Of that relaxation, 0.38 eV is the correction for the cell's size, mostly for the ions' polarisation beyond it. The motion and its forces are only those within the cell. By the forces that set off that motion, the phonons' mean energy is 57 meV, and so the Huang–Rhys factor is 17. That makes the band 0.56 eV wide at half its height in the cold, and 0.63 eV at 300 K. The two states' parabolas cross 0.47 eV up, which is the classical barrier to capture without light. Any error in HSE06's gap passes into these energies. Stiff modes rule the phonons' mean energy, so the Huang–Rhys factor is a lower bound. In our tests in GaN, this method's emission peaks were 0.15 to 0.9 eV too low.", "O₂ is taken as no richer than at 1000 K and 1 bar, and all else is at 0 K. With the Fermi level less than 1.30 eV above the valence-band top its energy is below zero, so it would form until it had pushed the Fermi level back.", "HSE06 often makes so wide a gap too narrow, by a few tenths of an eV or, in the widest, by over 2 eV, so levels may lie further from one edge or both than is given, and one just inside the true gap may be missed. The edges' error also passes into the formation energies of charged states, and of those with a shallow or localised carrier.", "Another form of this crystal is 2 meV per atom lower, so this one may be unstable to a distortion that this supercell can't hold."]}, "run_times": {"this_property": ["Our DFT code, r²SCAN single point (8 atoms, 128 k-points): 5 s on 4 vCPUs (AMD EPYC).", "Our DFT code, HSE06 single point with band energies (8 atoms, 147 k-points, bands at 3 k-points): 23 s on 16 vCPUs (AMD EPYC).", "Our DFT code, r²SCAN single point with band energies (8 atoms, 288 k-points, bands at 4 k-points): 7 s on 4 vCPUs (AMD EPYC).", "Our DFT code, r²SCAN DFPT Γ-point phonons, permittivity and Born charges with their ground state (8 atoms, 128 k-points, further k-points of its own for the field's response): 21 s on 4 vCPUs (AMD EPYC).", "pydefect, finite-size charge corrections, 17 runs: 2 to 3 s each on 4 vCPUs (AMD EPYC), summing to 47 s.", "Its runs, timed or not, include those on the perfect crystal, and any on an element, but not those behind its hull of competing phases."]}}